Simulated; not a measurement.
{"formula": "LiBaYCl6", "space_group": "P-31c", "property": "orbital make-up of the electronic states", "method": {"name": "r²SCAN+rVV10, with Löwdin's projections of the states", "program": "our DFT code", "known_error": "In our tests on 61 crystals, our DFT code and VASP agreed within 0.05 eV on a centre and 1 point on a share nine times in ten, but another choice of orbitals often changes a share by 10 to 60% of itself, and typically moves a centre by 0.1 eV, or by 0.3 for an early metal's d and 0.7 for a metal's p."}, "notes": ["Our DFT code projects the states on free atoms' orbitals, made orthogonal by Löwdin's method, and our own script averages over energy, so counts and shares are approximate.", "A shell's centre is the mean energy of the middle 80% of its filled states, over all its element's atoms, and its marks are the means around their 10% and 90% points. Its count includes its share of the bonds, so a formally empty shell has one too.", "Energies are from the valence-band top, and states are counted down to −17 eV. A shell may have gaps between its marks, so its centre is a mean and needn't be a level. Weight in a distant band can pull a mark far out, and the centre too.", "The shares of the highest filled and the lowest empty state are means over any states that are degenerate with them. Those within 0.3 eV can differ, since a flatter band nearby can outweigh that state.", "The rest of the states lies in shells that aren't named, such as most elements' outer s, or in no orbital, as between the atoms. Most metals' empty p shells aren't projected on, so their neighbours' counts and shares take in part of that weight.", "The empty d shell of Ba is projected on for the shares, and not for the counts.", "The d shells of Ba and Y are wide enough to take in part of the neighbours' states, so their weight in the filled states can be too high.", "These states are calculated without spin–orbit coupling, which would split Ba 5p.", "The remaining notes are on the crystal's structure and ground state.", "The gap of a halide in r²SCAN+rVV10 is typically 25 to 35% too narrow, by our tests."], "structure": {"cell": {"a": 6.715, "c": 13.202}, "sites": [["Li", "2c", "1/3", "2/3", 0.25], ["Ba", "2b", 0, 0, 0], ["Y", "2d", "2/3", "1/3", 0.25], ["Cl", "12i", 0.0076, 0.3725, 0.1368]], "relaxed_in": "r²SCAN+rVV10", "starting_structure": "a calculated one from the Alexandria database"}, "values": {"filled_shells": {"Ba 5p": {"electrons_per_atom": 6.0, "centre_eV": -10.3, "lower_mark_eV": -10.8, "upper_mark_eV": -10.3}, "Y 4d": {"electrons_per_atom": 1.6, "centre_eV": null, "lower_mark_eV": null, "upper_mark_eV": -0.8}, "Cl 3p": {"electrons_per_atom": 5.6, "centre_eV": -0.96, "lower_mark_eV": -2.0, "upper_mark_eV": -0.1}}, "shares_within_0.3_eV_of_the_valence_band_top_percent": {"Cl 3p": 98, "Ba 5d": 1, "the rest": 1}, "shares_within_0.3_eV_of_the_conduction_band_bottom_percent": {"Y 4d": 78, "Cl 3p": 8, "Ba 5d": 7, "the rest": 7}, "shares_of_the_highest_filled_state_percent": {"Cl 3p": 99, "Ba 5d": 1, "the rest": 1}, "shares_of_the_lowest_empty_state_percent": {"Y 4d": 74, "Ba 5d": 9, "Cl 3p": 7, "the rest": 10}}, "ground_state": {"method": "r²SCAN+rVV10", "program": "our DFT code", "energy_above_hull_meV_per_atom": 51, "magnetic_order": "none"}, "notes_on_the_results": {"notes": ["Part of Y 4d lies far down, among the s bands, which pull its lower mark down to −13.2 eV, and can pull its centre too, which comes out at −3.09 eV, so neither is given as a value.", "The highest energy at which Ba 5p holds most of the states is −10.26 eV, and the next band begins 8.00 eV above that."]}, "run_times": {"this_property": ["Our DFT code, r²SCAN+rVV10 single point with density of states, 2 runs (18 atoms, 75 k-points, 500-point k-mesh for the density of states): 34 to 55 s each on 16 vCPUs (Intel Xeon).", "Of these, the runs added for the analysis of the shells (methods run: r²SCAN+rVV10) used 9.1 vCPU-minutes.", "Of these, the runs added for the analysis of the band edges (methods run: r²SCAN+rVV10) used 15 vCPU-minutes.", "A calculation may also rest on runs that weren't added for it."]}}